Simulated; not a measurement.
{"property": "capture of carriers at a defect's level", "host": "zinc-blende GaP", "formula": "GaP", "space_group": "F-43m", "defect": "Tc on a site of Ga", "symbol": "Tc_Ga", "level": "(0/-1)", "series": ["Capture at the levels of Tc_Ga in zinc-blende GaP", "Capture at the (0/-1) level of Tc_Ga in zinc-blende GaP, alone and with a neighbouring defect", "Capture at the (0/-1) level of defects on a site of Ga in zinc-blende GaP", "Capture at the (0/-1) level of Tc on a cation's site, in several hosts"], "method": "Every value is calculated by DFT, and not measured, in our plane-wave PAW DFT code. Each is under its method's name: the screened hybrid HSE06; DD-r²SCAN, which is r²SCAN with a share of 1/ε∞ = 0.107 of unscreened exact exchange; the middle-range hybrid HISS; or plain r²SCAN, whose gap is too narrow. The cell has 216 sites, on r²SCAN's lattice, with one mean-value k-point and smooth cutoffs centred on 330 eV (HSE06 and HISS) and 480 eV (DD-r²SCAN and r²SCAN). Each charge's start came from a search of many sites, shapes and spins in r²SCAN and HSE06. HSE06 relaxed those starts. To find two states that a downhill path joins, one charge's structure is then given the other charge and relaxed. Each method relaxed both states at those spins, and followed each along the line through the minima, with closed shells kept unpolarised. Lower electronic states were searched for at both minima's structures, and not at the other points. The points take a looser SCF tolerance than the default, which moved a test's energy by under 0.2 meV. Where the carrier leaves its orbital on the defect, the difference of the two curves is extended as a straight line. Levels have Kumagai and Oba's correction (Phys. Rev. B 89, 195205), and count from that method's own band edges. The ions beyond the cell are added, as a second vibration that a point charge displaces, to the relaxation energies, Huang–Rhys factors, light, barriers and cross-sections. Cross-sections follow Alkauskas, Yan and Van de Walle (Phys. Rev. B 90, 075202), on each method's anharmonic curves. All take HSE06's electron–phonon coupling with the bands within 26 meV of the edge, uncorrected for the cell's charge, and a point charge's Sommerfeld factor at HSE06's harmonic mean mass. That analysis is by our own code. There is no spin–orbit coupling, dispersion term, vibrational entropy or narrowing of the gap by vibrations.", "lab_check": {"result": "This kind missed most of the marks that were set before it was compared with measurements. Only its levels passed. The figures are HSE06's, mostly for Si, Ge and GaN, and no gate oxide or silicon nitride was checked.", "levels": "Passed in HSE06 and DD-r²SCAN, and missed in the other two. 55 of 57 were found, and missed by 0.13 eV on average (10% of the gap), and by up to 0.67. DD-r²SCAN's missed by 0.13, HISS's by 0.18 and r²SCAN's by 0.28. Differences within a host missed by 0.14 eV, which is 90% of their mean size, though those over 0.2 eV had the right sign in 93% of pairs. The only three in oxides (Ga₂O₃ and ZnO) were all about 0.4 eV too shallow (34 to 71% of their depth). HSE06's gaps of GaN and AlN are 8% too narrow, and the other hybrids' 5 to 16% too wide. Oxides' gaps may be further off.", "relaxation_energies": "Missed. 20 were too large by 0.17 eV on average (53% of the measured mean), as an offset and not a factor, and the other hybrids' were larger still. In GaN about 0.07 eV of that comes from how the measured ones are defined. Changes within a host were good to 28%, and those over 0.1 eV had the right sign in 96% of pairs. Ten phonon energies were 37% too low, largely as they leave out the ions beyond the cell.", "light": "Missed. All 16 energies were too low, by 0.45 eV on average (17%; DD-r²SCAN's missed by 12% and HISS's by 11%) and by up to 1.3 in ZnO, though changes over 0.2 eV within a host all had the right sign. Ten widths in GaN were within 11% on average, but their order was unreliable.", "cross_sections": "Missed badly. 30 of 44 got a value. The 16 that release under three times their relaxation energy were off by a median factor of 10, and by up to 10⁵. The other 14 were off by a median factor of about 6,000, and by up to 10¹⁰ or more, nearly all too low, as were all 7 at attractive centres.", "barriers": "Missed. The cross-sections' own had a value for only 11, which missed by 0.02 eV on average, or as much as their size. Of the 16 classical barriers on the curves, 8 were under 0.1 eV, and the rest were 0.12 to 2.3 eV. So a high barrier or a small cross-section here doesn't show that the real capture is slow."}, "known_error": "A random sample, of 69 levels of 25 defects, was repeated in HSE06 in a cell about twice as large, at one k-point. In gaps over 2 eV the levels moved by 0.3% of the gap on average, the relaxation energies by 1.5% of their mean and the barriers by 5% of theirs. In narrower gaps those were 1.3%, 7% and 27%, the last mostly in a few cases. Cross-sections typically moved under twofold, but at worst by over 10⁵ (in Ge). By the later, fuller set of those repeats, about one in nine distances between the minima, and one in seven Huang–Rhys factors, moved by 10% or more. Searching 26 crossings in all coordinates changed their barriers by about 20% of their mean, and lowered 5 by over 0.1 eV. In a small cell, VASP's HSE06 repeated 172 sums of the two relaxation energies to 0.3% of their mean in the wider gaps, and to 0.5% in the narrower. In one more it ended in another electronic state, and was 55% higher. A barrier that rests on an extended curve is rough. Searching 47 defects again, with three times the random moves, found a state that was over 0.1 eV lower at 5 of their 154 stable charges (3%), all in oxides.", "definitions": "Q is the mass-weighted distance along the straight line from the higher charge's minimum (x = 0) to the lower's (x = 1). A charge's relaxation energy is its energy at the other's structure above its own minimum. Its phonon energy is from the cell's curvature along Q about that minimum, and its Huang–Rhys factor counts the phonons in its relaxation. A barrier on the curves is the least classical energy at which the two states meet, with the carrier at its band's edge. Tunnelling or a crossing off the line can make a real activation energy far lower, and a repulsive centre's field adds to it. Marcus's is (released − λ)²/4λ, for the mean relaxation energy λ, where the two are within twofold. A capture is inverted if it releases more than the final charge's relaxation energy. Light's energies are vertical ones, between the level and that band's edge. They're given where they lie in the gap and both charges keep the carrier on the defect, and don't show that it glows. A width is at half height, for a Gaussian. It takes one vibration along the line for all those in the cell, and so is narrower than they would give wherever soft and stiff ones both take part. A cross-section is for direct capture by many phonons alone, into one final structure, and is the coefficient over √(3kT/m), with the density-of-states mass. It leaves out capture through excited or hydrogen-like states, other vibrations, Auger capture and light, so a real one can be far larger. The carrier is taken to be in its band, though many oxides trap holes by themselves. A host's atom between the sites, with an empty site beside it, has sometimes just swung aside by about 1 Å, with its bonds whole. A small v is a vacancy.", "notes_with_values_in_HSE06_unless_they_name_another_method": ["Some of these results are doubtful; see the notes after them."], "band_gap_eV": {"HSE06": 2.26, "DD-r²SCAN": 2.35, "HISS": 2.54, "r²SCAN": 1.85}, "level_above_valence_band_eV": {"HSE06": 1.71, "DD-r²SCAN": 1.73, "HISS": 1.89, "r²SCAN": 1.45}, "distance_between_the_minima_u½Å": {"HSE06": 2.02, "DD-r²SCAN": 1.92, "HISS": 1.98, "r²SCAN": 1.86}, "longest_move_of_an_atom_Å": {"HSE06": 0.14, "DD-r²SCAN": 0.14, "HISS": 0.15, "r²SCAN": 0.13}, "part_of_each_relaxation_energy_from_ions_beyond_the_cell_eV": 0.02, "states": [{"charge": 0, "net_spin_μB": 0, "structure_in_HSE06": "One Tc lies on a 4-fold site of Ga, with 4 P at 2.29 to 2.30 Å.", "relaxation_energy_eV": {"HSE06": 0.19, "DD-r²SCAN": 0.18, "HISS": 0.2, "r²SCAN": 0.16}, "phonon_energy_meV": {"HSE06": 18, "DD-r²SCAN": 19, "HISS": 20, "r²SCAN": 19}, "Huang_Rhys_factor": {"HSE06": 9.3, "DD-r²SCAN": 8.8, "HISS": 9.5, "r²SCAN": 8.1}}, {"charge": -1, "net_spin_μB": 1, "structure_in_HSE06": "One Tc lies on a 4-fold site of Ga, with 4 P at 2.29 to 2.33 Å.", "relaxation_energy_eV": {"HSE06": 0.18, "DD-r²SCAN": 0.18, "HISS": 0.2, "r²SCAN": 0.16}, "phonon_energy_meV": {"HSE06": 18, "DD-r²SCAN": 19, "HISS": 19, "r²SCAN": 18}, "Huang_Rhys_factor": {"HSE06": 9.1, "DD-r²SCAN": 8.6, "HISS": 9.4, "r²SCAN": 7.9}}], "electron_capture": {"reaction": "Tc_Ga(0) + e⁻ → Tc_Ga(-1)", "centre": "neutral", "energy_released_eV": {"HSE06": 0.55, "DD-r²SCAN": 0.63, "HISS": 0.65, "r²SCAN": 0.4}, "barrier_rests_on_an_extended_curve_in": "HSE06, DD-r²SCAN, HISS and r²SCAN", "barrier_on_the_curves_eV": {"HSE06": 0.21, "DD-r²SCAN": 0.31, "HISS": 0.28, "r²SCAN": 0.1}, "Marcus's_barrier_eV": {"HSE06": 0.18, "DD-r²SCAN": 0.28, "HISS": 0.26, "r²SCAN": 0.09}, "emitted_light_eV": {"HSE06": 0.37, "DD-r²SCAN": 0.45, "HISS": 0.46, "r²SCAN": 0.24}, "its_width_at_0_K_eV": {"HSE06": 0.14, "DD-r²SCAN": 0.15, "HISS": 0.15, "r²SCAN": 0.14}, "absorbed_light_that_frees_the_carrier_eV": {"HSE06": 0.73, "DD-r²SCAN": 0.81, "HISS": 0.85, "r²SCAN": 0.56}, "doubts_on_the_cross_section": "In HSE06 the capture releases over three times its relaxation energy, where one vibration gives far too little, and other routes usually take over.", "direct_multiphonon_cross_section_at_300_K_cm²": {"HSE06": 4.4e-17, "DD-r²SCAN": 2.9e-18, "HISS": 5.2e-18, "r²SCAN": 7.5e-16}, "its_range_among_the_hybrids_in_decades": 1.2, "in_HSE06": {"coupling_eV_per_u½Å": 0.014, "coupling_taken_at": "Tc_Ga(-1)", "Sommerfeld_factor_at_300_K": 1.0, "coefficient_at_300_K_cm³_per_s": 8.4e-10, "cross_section_cm²": {"150 K": 5.2e-18, "450 K": 1.7e-16}, "its_activation_energy_near_300_K_eV": 0.09}}, "hole_capture": {"reaction": "Tc_Ga(-1) + h⁺ → Tc_Ga(0)", "centre": "attractive", "energy_released_eV": {"HSE06": 1.71, "DD-r²SCAN": 1.73, "HISS": 1.89, "r²SCAN": 1.45}, "barrier_on_the_curves_eV": {"HSE06": "over 2.5", "DD-r²SCAN": "over 2.5", "HISS": "over 2.5", "r²SCAN": "over 2.5"}, "Marcus's_barrier_eV": {"HSE06": "over 2.5", "DD-r²SCAN": "over 2.5", "HISS": "over 2.5", "r²SCAN": "over 2.5"}, "emitted_light_eV": {"HSE06": 1.53, "DD-r²SCAN": 1.54, "HISS": 1.69, "r²SCAN": 1.29}, "its_width_at_0_K_eV": {"HSE06": 0.15, "DD-r²SCAN": 0.15, "HISS": 0.16, "r²SCAN": 0.14}, "absorbed_light_that_frees_the_carrier_eV": {"HSE06": 1.89, "DD-r²SCAN": 1.9, "HISS": 2.08, "r²SCAN": 1.61}, "doubts_on_the_cross_section": "In HSE06 the capture releases over three times its relaxation energy, where one vibration gives far too little, and other routes usually take over. An attractive centre often captures much faster through its hydrogen-like states.", "direct_multiphonon_cross_section_at_300_K_cm²": {"HSE06": "under 1e-24", "DD-r²SCAN": "under 1e-24", "HISS": "under 1e-24", "r²SCAN": "under 1e-24"}, "in_HSE06": {"coupling_eV_per_u½Å": 0.011, "coupling_taken_at": "Tc_Ga(0)", "Sommerfeld_factor_at_300_K": 6.8}}, "agreement_between_methods": {"the_level_lies": {"in the gap's upper half": "HSE06, DD-r²SCAN, HISS and r²SCAN"}, "the_lower_barrier_on_the_curves_is": {"the electron's": "HSE06, DD-r²SCAN, HISS and r²SCAN"}, "the_electron's_capture_is": {"inverted": "HSE06, DD-r²SCAN, HISS and r²SCAN"}, "the_hole's_capture_is": {"inverted": "HSE06, DD-r²SCAN, HISS and r²SCAN"}, "range_of_λ_among_the_hybrids_as_percent_of_its_mean": 11}, "atoms_in_HSE06": {"orbital_that_takes_the_carrier": "By Löwdin's projections at x = 0.5 and one k-point, which can make like atoms differ, it has 42% on Tc1 (mostly d) and 15% on P4 (mostly p), and 5% on the half of the atoms that is furthest from the defect.", "bonds_and_near_distances_that_change_most_Å_from_0_to_-1": ["Ga5–P4 2.380 → 2.341", "Ga4–P4 2.380 → 2.341", "Ga3–P4 2.380 → 2.342", "P4–Tc1 2.297 → 2.332", "Ga1–P1 2.379 → 2.345", "Ga2–P3 2.379 → 2.345"], "columns": "atom | place at x = 0, in Å from the defect's middle | move to x = 1, in Å | moments at x = 0 and 1, in μB | Bader charges likewise", "nearest_atoms": ["Tc1 | 0.00 0.00 0.00 | -0.06 0.06 -0.06 | 0.00 0.52 | 0.50 0.42", "P1 | 1.32 -1.32 -1.33 | -0.01 0.01 0.06 | 0.00 0.04 | -0.81 -0.81", "P2 | -1.33 -1.32 1.32 | 0.06 0.01 -0.01 | 0.00 0.04 | -0.81 -0.80", "P3 | 1.32 1.33 1.32 | -0.01 -0.06 -0.01 | 0.00 0.04 | -0.81 -0.81", "P4 | -1.33 1.33 -1.33 | -0.08 0.08 -0.08 | 0.00 0.06 | -0.82 -0.93", "Ga1 | 2.72 -2.72 0.00 | 0.00 0.00 -0.01 | 0.00 0.03 | 0.95 0.94", "Ga2 | 2.72 0.00 2.72 | 0.00 0.01 0.00 | 0.00 0.03 | 0.95 0.94", "Ga3 | 0.00 2.72 -2.72 | -0.02 0.02 -0.02 | 0.00 0.01 | 0.95 0.95", "Ga4 | -2.72 0.00 -2.72 | -0.02 0.02 -0.02 | 0.00 0.01 | 0.95 0.95", "Ga5 | -2.72 2.72 0.00 | -0.02 0.02 -0.02 | 0.00 0.01 | 0.95 0.95"]}, "curves_in_HSE06": {"columns": "x | Q in u½Å | the cell's energy in eV above its own minimum, of Tc_Ga(0) | of Tc_Ga(-1). Brackets mark a point that the curve leaves out, as one charge's electrons are changing their state there or before it, and a dash one that wasn't obtained.", "points": ["-3.98 | -8.05 | 2.583 | –", "-2.90 | -5.86 | 1.393 | –", "-1.90 | -3.84 | 0.600 | –", "-0.92 | -1.87 | 0.142 | (0.381)", "0.00 | 0.00 | 0.000 | 0.155", "0.25 | 0.51 | 0.010 | 0.088", "0.50 | 1.01 | 0.041 | 0.039", "0.75 | 1.52 | 0.091 | 0.010", "1.00 | 2.02 | 0.162 | 0.000", "1.94 | 3.93 | 0.598 | 0.142", "2.93 | 5.92 | 1.334 | 0.601", "3.94 | 7.97 | 2.368 | 1.397", "5.02 | 10.16 | 3.769 | 2.592"]}, "repeats": {"HSE06_in_64_sites_at_one_k_point": {"level_above_valence_band_eV": 1.56, "distance_u½Å": 1.83, "relaxation_energies_eV": [0.18, 0.18], "barriers_eV": {"electron": 0.52, "hole": "over 2.5"}, "sum_of_that_cell's_own_two_relaxation_energies_at_those_structures_eV": {"HSE06 in our DFT code": 0.287, "HSE06 in VASP 6.6.1, at 600 eV": 0.287, "the RPA on HSE06's orbitals, in our DFT code, for which one k-point is rough, above all in a narrow gap": 0.258}}, "HSE06_in_512_sites_at_one_k_point": {"level_above_valence_band_eV": 1.74, "distance_u½Å": 2.11, "relaxation_energies_eV": [0.19, 0.18], "barriers_eV": {"electron": 0.16, "hole": "over 2.5"}, "cross_sections_at_300_K_cm²": {"electron": 9.5e-17, "hole": "under 1e-24"}}, "hole's_barrier_in_HSE06_by_a_search_in_all_coordinates_eV": "1.97, by extrapolation"}, "host_crystal": {"primitive_cell_Å": ["2.7260 -2.7260 0.0000", "-2.7260 0.0000 -2.7260", "2.7260 2.7260 0.0000"], "supercell_matrix": [[-3, -6, -3], [-3, 0, 3], [-3, 0, -3]], "nearest_image_Å": 16.4, "means_over_directions_in_r²SCAN": {"optical_permittivity": 9.38, "static_permittivity": 11.4, "mean_longitudinal_optical_phonon_meV": 49}, "masses_of_one_band_and_valley_in_HSE06": {"electron": {"density_of_states": 0.38, "harmonic_mean": 0.3}, "hole": {"density_of_states": 0.66, "harmonic_mean": 0.23}}}, "notes_on_the_results": {"notes_with_values_in_HSE06_unless_they_name_another_method": ["In this host bonds that should be equal can come out slightly unequal. "]}, "run_times": ["HSE06 relaxation and search for lower electronic states in our DFT code, 3 runs (216 atoms): 43 to 46 s each on one H200.", "HSE06 in our DFT code: both charges' relaxations, the points of both curves, and the searches for lower electronic states, 3 runs (64 to 512 atoms): 119 to 1,842 s each on one H200.", "HSE06 relaxation of the perfect supercell, and band edges in the primitive cell, in our DFT code, 3 runs (64 to 512 atoms): 9 to 36 s each on one H200.", "HSE06 electron–phonon couplings with the band edges in our DFT code, 2 runs (216 to 512 atoms): 295 to 1,761 s each on one H200.", "DD-r²SCAN in our DFT code: both charges' relaxations, the points of both curves, and the searches for lower electronic states (216 atoms): 661 s on one H200.", "DD-r²SCAN relaxation of the perfect supercell, and band edges in the primitive cell, in our DFT code (216 atoms): 17 s on one H200.", "HISS in our DFT code: both charges' relaxations, the points of both curves, and the searches for lower electronic states (216 atoms): 623 s on one H200.", "HISS relaxation of the perfect supercell, and band edges in the primitive cell, in our DFT code (216 atoms): 50 s on one H200.", "r²SCAN in our DFT code: both charges' relaxations, the points of both curves, and the searches for lower electronic states (216 atoms): 2,091 s on 32 vCPUs (AMD EPYC).", "r²SCAN relaxation of the perfect supercell, and band edges in the primitive cell, in our DFT code (216 atoms): 124 s on 32 vCPUs (Intel Xeon).", "HSE06 search for the two states' crossing in all coordinates, in our DFT code, 2 runs (216 atoms): 1,069 to 2,783 s each on one H200.", "two points in the RPA on HSE06's orbitals in our DFT code, in the small cell, 2 runs (64 atoms): 165 to 223 s each on one H200."]}